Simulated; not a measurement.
{"formula": "CsNaGa2Cl8", "space_group": "R-3", "property": "spin–orbit splittings at the band edges", "method": {"name": "r²SCAN with spin–orbit coupling", "program": "dft", "known_error": "In our tests on 11 semiconductors with no atom heavier than tellurium, r²SCAN's split-off energies were typically 5% under the measured ones (in Carrier and Wei, arXiv:cond-mat/0403409), while its gaps are usually too narrow, and its spin splittings have had only one test against measurement (Sakano et al., arXiv:1205.3005)."}, "notes": ["The bands, and so the gap, were made self-consistent with spin–orbit coupling, with no atom moved.", "The crystal has an inversion, which with time reversal keeps every level twofold, so no band's spins are split.", "The remaining notes are on the crystal's structure and ground state.", "The gap of a halide in r²SCAN+rVV10 is typically 25 to 35% too narrow, by our tests."], "caution": "Some of these results are doubtful; see the notes after them.", "values": {"r²SCAN_gap_without_the_coupling_eV": 5.28, "r²SCAN_gap_with_the_coupling_eV": 5.24, "valence_top_at": "Γ", "conduction_bottom_at": "Γ", "valence_spin_splitting_meV": 0, "valence_spin_splitting_coefficient_α_eV_Å": 0, "conduction_spin_splitting_meV": 0, "conduction_spin_splitting_coefficient_α_eV_Å": 0}, "structure": {"cell": {"a": 6.439, "c": 27.557}, "sites": [["Cs", "3a", 0, 0, 0], ["Na", "3b", 0, 0, 0.5], ["Ga", "6c", 0, 0, 0.25], ["Cl", "6c", 0, 0, 0.3293], ["Cl", "18f", 0.0015, 0.3541, 0.4413]], "relaxed_in": "r²SCAN+rVV10", "starting_structure": "a calculated one from the Alexandria database"}, "ground_state": {"method": "r²SCAN+rVV10", "program": "dft", "energy_above_hull_meV_per_atom": 0, "magnetic_order": "none"}, "notes_on_the_results": {"notes": ["Without the coupling, the valence edge at Γ has three levels within 83 meV. With it, the second pair of levels there lies 49 meV lower than the first, and the third 139 meV lower. The closest fit to one threefold level has a split-off energy of 88 meV. That doesn't count as a value, since without the coupling another level lies only 106 meV beyond them, and may be among those pairs.", "Without the coupling, the conduction edge isn't a threefold level that lies clear of the other bands, so it gets no split-off energy."]}, "run_times": {"this_property": ["r²SCAN single point, 2 runs (12 atoms): 5 s (32 k-points) and 29 s (196 k-points) on 4 vCPUs.", "r²SCAN single point with band energies, 2 runs (12 atoms, 32 k-points): 10 s (bands at 3 k-points) and 17 s (bands at 50 k-points) on 4 vCPUs (Intel Xeon).", "r²SCAN+SOC single point with band energies (12 atoms, 32 k-points, with a search for the band edges over many further k-points): 12 s on 16 vCPUs (Intel Xeon).", "Together these used 7.3 vCPU-minutes."]}}